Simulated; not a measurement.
{"formula": "Ca4Co2NiC5", "space_group": "C2/m", "property": "magnetic ground state among collinear orders", "method": {"name": "r²SCAN", "program": "dft", "known_error": "On metals of V to Ni other than oxides and halides in our tests, it told rightly whether a magnet has a net moment or is an antiferromagnet in 82 of 96, made strong magnets' net moments 14% too large on average, and gave moments to 13 of 22 that have no magnetic order. Its competing phases and elements may have used any of our builds. Put on one zero, their energies agreed within 0.13 meV per atom in nine of ten, but about one magnetic run in fifty ended in another state."}, "notes": ["The moments are spins alone, and a site's is that within a sphere whose radius is about 0.4 of its atom's shortest bond.", "r²SCAN puts the magnetic metals Cr, Fe and Co too low in energy beside many of their compounds, so one that has been made can seem unstable, most of all where that element is among its competing phases.", "Plain r²SCAN's moments in the antiferromagnetic metals that we tested were about right where the measured ones are large, but 1 to 2 μB too high where those are about 2 μB or less. Plain r²SCAN also gives moments, small or large, to many metals that have no magnetic order."], "caution": "Some of these results are doubtful; see the notes after them.", "values": {"magnetic_order": "antiferromagnetic", "kind_of_order_is_decided_in_this_method": false, "net_moment_μB_per_formula_unit": 0.0, "site_moments_μB": {"Co": [0.69, -0.69]}, "list_of_orders": [{"order": "spins opposed in none of the Co–Co pairs at 3.61 Å, none at 3.70 Å, none at 4.86 Å and all at 6.39 Å", "energy_meV_per_magnetic_atom": -2.8}, {"order": "the ground state's order (spins opposed in none of the Co–Co pairs at 3.61 Å, none at 3.70 Å, all at 4.86 Å and all at 6.39 Å)", "energy_meV_per_magnetic_atom": -2.8}, {"order": "spins opposed in none of the Co–Co pairs at 3.61 Å, none at 3.70 Å, all at 4.86 Å and none at 6.39 Å", "energy_meV_per_magnetic_atom": -1.2}, {"order": "parallel spins", "energy_meV_per_magnetic_atom": 0}, {"order": "spins opposed in all of the Co–Co pairs at 3.61 Å, none at 3.70 Å, all at 4.86 Å and all at 6.39 Å", "energy_meV_per_magnetic_atom": 35}]}, "structure": {"cell": {"a": 11.027, "b": 3.697, "c": 9.854, "beta": 112.33}, "sites": [["Ca", "4i", 0.1004, 0, 0.4002], ["Ca", "4i", 0.256, 0, 0.8362], ["Co", "4i", 0.4592, 0, 0.161], ["Ni", "2a", 0, 0, 0], ["C", "2b", 0, 0.5, 0], ["C", "4i", 0.3281, 0, 0.3882], ["C", "4i", 0.3981, 0, 0.3081]], "relaxed_in": "r²SCAN", "starting_structure": "a calculated one, made by putting other elements into a structure from the Materials Project or the Crystallography Open Database and relaxing it with the learned potential PET-OMat"}, "ground_state": {"method": "r²SCAN", "program": "dft", "energy_above_hull_meV_per_atom": 66}, "notes_on_the_results": {"notes": ["By their coarse meshes of k-points, the list's energies can be several meV off.", "The magnetic order is undecided, since the lowest states are too close to rank with confidence. One of them has a net moment of 0.9 μB per formula unit, and the values are for another. Spins are parallel out to 3.70 Å, and opposed in all of the Co–Co pairs at 4.86 Å and in none at 5.17 Å.", "This is the lowest state found from 14 collinear starts. The list's distances and energies, per Co, are from rougher runs with fewer k-points, on the structure relaxed from parallel spins. With the two compared states relaxed and with the full k-points, this state lies 2.9 meV per Co below parallel spins. The list leaves out further states, from +4.5 up."]}}